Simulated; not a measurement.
{"material": "amorphous Zr₀.₇Ti₀.₃O₂ on GaN", "family": "amorphous insulators on GaN and silicon carbide", "design": {"channel": "GaN", "host": "Zr", "guest": "Ti", "share": 0.3, "nitrogen": 0}, "what": "one periodic stack of amorphous Zr₀.₇Ti₀.₃O₂ and GaN(0001), with two interfaces", "formula": "Ga120Ti11Zr25H18N120O81", "method": "Quenched from the melt with the learned potential PET-MAD, and partly relaxed in r²SCAN with the channel's inner planes held. The barriers use this stack's line-up, HSE06 edges for the channel, and dielectric-dependent PBE0 edges for the vibrating glass. The channel is two mirrored halves, whose backs are capped with hydrogen and face each other across a gap.", "check_against_measurements": {"summary": "Barriers for holes were compared with 18 photoemission values from three groups, mostly of simple oxides on GaN. A change of insulator within one group's values was 0.63 eV off, against 1.03 eV for predicting no change, but among the metal oxides alone it was hardly better than predicting no change. Barriers for electrons failed the same check (1.6 eV off, no better than no change), and oxynitrides, the interface's own dipole and the other properties are unchecked.", "properties": {"barrier for holes": {"bar": "missed, with an error in a change of 0.63 eV, where 0.5 was allowed and predicting no change gives 1.03", "least_change_taken_as_resolved": "0.65 eV"}}, "failed": {"barrier for electrons": "an error in a change of 1.63 eV, against a bar of 0.50 and 1.60 for predicting no change"}}, "known_limit": "Against 12 measured cases on GaN and SiC, ten of this method's conduction edges were within about 0.8 eV, as often high as low. MgO's was about 3 eV too low, and that of an oxide of Al and Ti 1.5 eV too high. So a change in the barrier for electrons between insulators was no better than predicting none.", "caveats": ["By our own rule, a cell is partly crystallised if its cations' strongest Bragg peak is over half a perfect crystal's. Glassy ones have 0.15 to 0.4 of it, and some lie between.", "The hybrid's gaps of these glasses can miss those of real films by about 2 eV either way. Silica's is 9.9 eV against a measured 8.9 (Afanas'ev and Stesmans, 2000), and MgO's barriers on GaN are 2.3 eV for holes and 0.1 for electrons, against a measured 1.2 and 2.8 (Supardan and colleagues, 2019)."], "against_photoemission": "This very pair wasn't compared. In the check's ZrO₂ on GaN, the insulator's conduction edge over the channel's valence edge is 0.32 eV below one group's measured value, and the barrier for holes is 0.75 eV above one group's measured value. This design may miss by another amount.", "quench_ps": 13.8, "partly_crystallised": false, "strongest_bragg_peak_of_the_cations": 0.265, "barriers_ev": {"electrons": 1.062, "holes": 0.761}, "r2scan_gap_at_one_k_point_ev": 2.249, "largest_force_left_ev_angstrom": 0.116, "structure_from_learned_potential": {"lattice_angstrom": [[9.567, 5.524, 0.0], [-9.567, 5.524, 0.0], [0.0, 0.0, 44.732]], "sites_fractional": [["Ga", 0.0006, 0.503, 0.6269], ["Ga", 0.1682, 0.8321, 0.6251], ["Ga", 0.9973, 0.0008, 0.6258], ["Ga", 0.1678, 0.3348, 0.626], ["Ga", 0.3299, 0.6652, 0.6262], ["Ga", 0.328, 0.1607, 0.6275], ["Ga", 0.4996, 0.4977, 0.6265], ["Ga", 0.6649, 0.8345, 0.6255], ["Ga", 0.4994, 0.0016, 0.6288], ["Ga", 0.6688, 0.332, 0.6307], ["Ga", 0.8245, 0.6628, 0.6306], ["Ga", 0.8372, 0.17, 0.6276], ["N", 0.1657, 0.6654, 0.6115], ["N", 0.3343, 0.9986, 0.6118], ["N", 0.1651, 0.167, 0.6121], ["N", 0.3341, 0.4999, 0.6124], ["N", 0.4962, 0.8337, 0.6134], ["N", 0.5003, 0.329, 0.6147], ["N", 0.6642, 0.6653, 0.6126], ["N", 0.8329, 0.0032, 0.6121], ["N", 0.6695, 0.1685, 0.6142], ["N", 0.8298, 0.5005, 0.6145], ["N", 0.9944, 0.8294, 0.6146], ["N", 0.0021, 0.3369, 0.6125], ["Ga", 0.1664, 0.6661, 0.5685], ["Ga", 0.3341, 0.0001, 0.569], ["Ga", 0.1669, 0.1668, 0.5689], ["Ga", 0.3335, 0.5, 0.5689], ["Ga", 0.4992, 0.8339, 0.5695], ["Ga", 0.5005, 0.3322, 0.5702], ["Ga", 0.667, 0.6663, 0.5693], ["Ga", 0.8335, 0.0011, 0.5689], ["Ga", 0.6672, 0.1673, 0.5701], ["Ga", 0.8322, 0.5, 0.5703], ["Ga", 0.9983, 0.832, 0.5699], ["Ga", 0.0002, 0.3338, 0.5691], ["N", 0.0, 0.5, 0.5549], ["N", 0.1667, 0.8333, 0.5549], ["N", 0.0, 0.0, 0.5549], ["N", 0.1667, 0.3333, 0.5549], ["N", 0.3333, 0.6667, 0.5549], ["N", 0.3333, 0.1667, 0.5549], ["N", 0.5, 0.5, 0.5549], ["N", 0.6667, 0.8333, 0.5549], ["N", 0.5, 0.0, 0.5549], ["N", 0.6667, 0.3333, 0.5549], ["N", 0.8333, 0.6667, 0.5549], ["N", 0.8333, 0.1667, 0.5549], ["Ga", 0.0, 0.5, 0.5111], ["Ga", 0.1667, 0.8333, 0.5111], ["Ga", 0.0, 0.0, 0.5111], ["Ga", 0.1667, 0.3333, 0.5111], ["Ga", 0.3333, 0.6667, 0.5111], ["Ga", 0.3333, 0.1667, 0.5111], ["Ga", 0.5, 0.5, 0.5111], ["Ga", 0.6667, 0.8333, 0.5111], ["Ga", 0.5, 0.0, 0.5111], ["Ga", 0.6667, 0.3333, 0.5111], ["Ga", 0.8333, 0.6667, 0.5111], ["Ga", 0.8333, 0.1667, 0.5111], ["N", 0.1667, 0.6667, 0.4968], ["N", 0.3333, 1.0, 0.4968], ["N", 0.1667, 0.1667, 0.4968], ["N", 0.3333, 0.5, 0.4968], ["N", 0.5, 0.8333, 0.4968], ["N", 0.5, 0.3333, 0.4968], ["N", 0.6667, 0.6667, 0.4968], ["N", 0.8333, 1.0, 0.4968], ["N", 0.6667, 0.1667, 0.4968], ["N", 0.8333, 0.5, 0.4968], ["N", 0.0, 0.8333, 0.4968], ["N", 1.0, 0.3333, 0.4968], ["Ga", 0.1667, 0.6667, 0.4531], ["Ga", 0.3333, 1.0, 0.4531], ["Ga", 0.1667, 0.1667, 0.4531], ["Ga", 0.3333, 0.5, 0.4531], ["Ga", 0.5, 0.8333, 0.4531], ["Ga", 0.5, 0.3333, 0.4531], ["Ga", 0.6667, 0.6667, 0.4531], ["Ga", 0.8333, 1.0, 0.4531], ["Ga", 0.6667, 0.1667, 0.4531], ["Ga", 0.8333, 0.5, 0.4531], ["Ga", 0.0, 0.8333, 0.4531], ["Ga", 1.0, 0.3333, 0.4531], ["N", 0.0, 0.5, 0.4387], ["N", 0.1667, 0.8333, 0.4387], ["N", 0.0, 0.0, 0.4387], ["N", 0.1667, 0.3333, 0.4387], ["N", 0.3333, 0.6667, 0.4387], ["N", 0.3333, 0.1667, 0.4387], ["N", 0.5, 0.5, 0.4387], ["N", 0.6667, 0.8333, 0.4387], ["N", 0.5, 0.0, 0.4387], ["N", 0.6667, 0.3333, 0.4387], ["N", 0.8333, 0.6667, 0.4387], ["N", 0.8333, 0.1667, 0.4387], ["Ga", 0.0, 0.5, 0.395], ["Ga", 0.1667, 0.8333, 0.395], ["Ga", 0.0, 0.0, 0.395], ["Ga", 0.1667, 0.3333, 0.395], ["Ga", 0.3333, 0.6667, 0.395], ["Ga", 0.3333, 0.1667, 0.395], ["Ga", 0.5, 0.5, 0.395], ["Ga", 0.6667, 0.8333, 0.395], ["Ga", 0.5, 0.0, 0.395], ["Ga", 0.6667, 0.3333, 0.395], ["Ga", 0.8333, 0.6667, 0.395], ["Ga", 0.8333, 0.1667, 0.395], ["N", 0.1667, 0.6667, 0.3807], ["N", 0.3333, 1.0, 0.3807], ["N", 0.1667, 0.1667, 0.3807], ["N", 0.3333, 0.5, 0.3807], ["N", 0.5, 0.8333, 0.3807], ["N", 0.5, 0.3333, 0.3807], ["N", 0.6667, 0.6667, 0.3807], ["N", 0.8333, 1.0, 0.3807], ["N", 0.6667, 0.1667, 0.3807], ["N", 0.8333, 0.5, 0.3807], ["N", 0.0, 0.8333, 0.3807], ["N", 1.0, 0.3333, 0.3807], ["H", 0.3333, 1.0, 0.3579], ["H", 0.1667, 0.1667, 0.3579], ["H", 0.3333, 0.5, 0.3579], ["H", 0.5, 0.8333, 0.3579], ["H", 0.6667, 0.6667, 0.3579], ["H", 0.6667, 0.1667, 0.3579], ["H", 0.8333, 0.5, 0.3579], ["H", 0.0, 0.8333, 0.3579], ["H", 1.0, 0.3333, 0.3579], ["Ga", 0.9998, 0.4973, 0.9986], ["Ga", 0.1668, 0.8384, 0.0006], ["Ga", 0.0003, 0.0011, 0.0012], ["Ga", 0.1666, 0.3328, 0.9988], ["Ga", 0.3302, 0.6597, 0.9983], ["Ga", 0.3325, 0.1674, 0.0014], ["Ga", 0.4953, 0.4925, 0.9983], ["Ga", 0.6641, 0.831, 0.0076], ["Ga", 0.499, 0.994, 0.0001], ["Ga", 0.6593, 0.3258, 0.998], ["Ga", 0.8334, 0.6652, 0.0002], ["Ga", 0.8333, 0.1702, 0.0015], ["N", 0.1665, 0.6681, 0.0131], ["N", 0.3357, 0.0001, 0.0143], ["N", 0.1653, 0.1675, 0.0152], ["N", 0.3342, 0.4982, 0.0139], ["N", 0.495, 0.8262, 0.0152], ["N", 0.5006, 0.3321, 0.0149], ["N", 0.6636, 0.6624, 0.0133], ["N", 0.8312, 0.9996, 0.0147], ["N", 0.6629, 0.1634, 0.0143], ["N", 0.8289, 0.4931, 0.0128], ["N", 0.9983, 0.8341, 0.0152], ["N", 0.001, 0.3346, 0.0147], ["Ga", 0.1666, 0.6666, 0.0573], ["Ga", 0.3336, 0.0001, 0.0581], ["Ga", 0.1671, 0.1678, 0.0582], ["Ga", 0.3336, 0.4997, 0.0574], ["Ga", 0.4972, 0.8321, 0.059], ["Ga", 0.5007, 0.3333, 0.058], ["Ga", 0.666, 0.6637, 0.0584], ["Ga", 0.8348, 0.0016, 0.059], ["Ga", 0.6659, 0.1669, 0.0579], ["Ga", 0.8328, 0.4979, 0.0571], ["Ga", 0.0002, 0.8335, 0.0584], ["Ga", 0.0013, 0.3345, 0.058], ["N", 0.0, 0.5, 0.0724], ["N", 0.1667, 0.8333, 0.0724], ["N", 0.0, 0.0, 0.0724], ["N", 0.1667, 0.3333, 0.0724], ["N", 0.3333, 0.6667, 0.0724], ["N", 0.3333, 0.1667, 0.0724], ["N", 0.5, 0.5, 0.0724], ["N", 0.6667, 0.8333, 0.0724], ["N", 0.5, 0.0, 0.0724], ["N", 0.6667, 0.3333, 0.0724], ["N", 0.8333, 0.6667, 0.0724], ["N", 0.8333, 0.1667, 0.0724], ["Ga", 0.0, 0.5, 0.1161], ["Ga", 0.1667, 0.8333, 0.1161], ["Ga", 0.0, 0.0, 0.1161], ["Ga", 0.1667, 0.3333, 0.1161], ["Ga", 0.3333, 0.6667, 0.1161], ["Ga", 0.3333, 0.1667, 0.1161], ["Ga", 0.5, 0.5, 0.1161], ["Ga", 0.6667, 0.8333, 0.1161], ["Ga", 0.5, 0.0, 0.1161], ["Ga", 0.6667, 0.3333, 0.1161], ["Ga", 0.8333, 0.6667, 0.1161], ["Ga", 0.8333, 0.1667, 0.1161], ["N", 0.1667, 0.6667, 0.1304], ["N", 0.3333, 1.0, 0.1304], ["N", 0.1667, 0.1667, 0.1304], ["N", 0.3333, 0.5, 0.1304], ["N", 0.5, 0.8333, 0.1304], ["N", 0.5, 0.3333, 0.1304], ["N", 0.6667, 0.6667, 0.1304], ["N", 0.8333, 1.0, 0.1304], ["N", 0.6667, 0.1667, 0.1304], ["N", 0.8333, 0.5, 0.1304], ["N", 0.0, 0.8333, 0.1304], ["N", 1.0, 0.3333, 0.1304], ["Ga", 0.1667, 0.6667, 0.1742], ["Ga", 0.3333, 1.0, 0.1742], ["Ga", 0.1667, 0.1667, 0.1742], ["Ga", 0.3333, 0.5, 0.1742], ["Ga", 0.5, 0.8333, 0.1742], ["Ga", 0.5, 0.3333, 0.1742], ["Ga", 0.6667, 0.6667, 0.1742], ["Ga", 0.8333, 1.0, 0.1742], ["Ga", 0.6667, 0.1667, 0.1742], ["Ga", 0.8333, 0.5, 0.1742], ["Ga", 0.0, 0.8333, 0.1742], ["Ga", 1.0, 0.3333, 0.1742], ["N", 0.0, 0.5, 0.1885], ["N", 0.1667, 0.8333, 0.1885], ["N", 0.0, 0.0, 0.1885], ["N", 0.1667, 0.3333, 0.1885], ["N", 0.3333, 0.6667, 0.1885], ["N", 0.3333, 0.1667, 0.1885], ["N", 0.5, 0.5, 0.1885], ["N", 0.6667, 0.8333, 0.1885], ["N", 0.5, 0.0, 0.1885], ["N", 0.6667, 0.3333, 0.1885], ["N", 0.8333, 0.6667, 0.1885], ["N", 0.8333, 0.1667, 0.1885], ["Ga", 0.0, 0.5, 0.2322], ["Ga", 0.1667, 0.8333, 0.2322], ["Ga", 0.0, 0.0, 0.2322], ["Ga", 0.1667, 0.3333, 0.2322], ["Ga", 0.3333, 0.6667, 0.2322], ["Ga", 0.3333, 0.1667, 0.2322], ["Ga", 0.5, 0.5, 0.2322], ["Ga", 0.6667, 0.8333, 0.2322], ["Ga", 0.5, 0.0, 0.2322], ["Ga", 0.6667, 0.3333, 0.2322], ["Ga", 0.8333, 0.6667, 0.2322], ["Ga", 0.8333, 0.1667, 0.2322], ["N", 0.1667, 0.6667, 0.2466], ["N", 0.3333, 1.0, 0.2466], ["N", 0.1667, 0.1667, 0.2466], ["N", 0.3333, 0.5, 0.2466], ["N", 0.5, 0.8333, 0.2466], ["N", 0.5, 0.3333, 0.2466], ["N", 0.6667, 0.6667, 0.2466], ["N", 0.8333, 1.0, 0.2466], ["N", 0.6667, 0.1667, 0.2466], ["N", 0.8333, 0.5, 0.2466], ["N", 0.0, 0.8333, 0.2466], ["N", 1.0, 0.3333, 0.2466], ["H", 0.3333, 1.0, 0.2694], ["H", 0.1667, 0.1667, 0.2694], ["H", 0.3333, 0.5, 0.2694], ["H", 0.5, 0.8333, 0.2694], ["H", 0.6667, 0.6667, 0.2694], ["H", 0.6667, 0.1667, 0.2694], ["H", 0.8333, 0.5, 0.2694], ["H", 0.0, 0.8333, 0.2694], ["H", 1.0, 0.3333, 0.2694], ["O", 0.1687, 0.8153, 0.6661], ["Zr", 0.2118, 0.2002, 0.8174], ["O", 0.3224, 0.0502, 0.7194], ["O", 0.726, 0.1992, 0.7212], ["O", 0.9632, 0.382, 0.775], ["O", 0.1669, 0.0035, 0.7623], ["O", 0.3829, 0.1926, 0.7899], ["Zr", 0.1619, 0.4732, 0.9262], ["O", 0.8516, 0.0304, 0.7789], ["Zr", 0.1278, 0.4069, 0.7536], ["O", 0.3277, 0.7809, 0.7188], ["O", 0.0068, 0.2702, 0.9123], ["Zr", 0.9885, 0.9512, 0.8639], ["O", 0.9973, 0.0113, 0.6679], ["O", 0.3363, 0.6541, 0.957], ["O", 0.6082, 0.6264, 0.7938], ["O", 0.5979, 0.4303, 0.9033], ["Zr", 0.0099, 0.6793, 0.938], ["O", 0.7746, 0.6444, 0.6722], ["Zr", 0.7372, 0.7942, 0.7004], ["O", 0.2872, 0.1111, 0.6662], ["O", 0.4554, 0.4163, 0.7658], ["O", 0.8832, 0.8121, 0.7742], ["Ti", 0.4911, 0.3248, 0.9344], ["O", 0.9013, 0.606, 0.9002], ["Zr", 0.0773, 0.682, 0.8703], ["O", 0.654, 0.3, 0.794], ["O", 0.9973, 0.0529, 0.8224], ["O", 0.6811, 0.8485, 0.6653], ["O", 0.021, 0.5194, 0.957], ["O", 0.8666, 0.2678, 0.8295], ["Ti", 0.9244, 0.1037, 0.9331], ["O", 0.6064, 0.8183, 0.7619], ["O", 0.6673, 0.6094, 0.7276], ["O", 0.0461, 0.4832, 0.8824], ["O", 0.169, 0.3274, 0.842], ["O", 0.1991, 0.6929, 0.9133], ["O", 0.5046, 0.0333, 0.7489], ["O", 0.1339, 0.1316, 0.7163], ["O", 0.7522, 0.0108, 0.9195], ["Zr", 0.5046, 0.093, 0.8004], ["Zr", 0.6976, 0.041, 0.751], ["Ti", 0.631, 0.7877, 0.8676], ["O", 0.6164, 0.2766, 0.9561], ["O", 0.6884, 0.3385, 0.6737], ["O", 0.511, 0.7856, 0.8947], ["Zr", 0.4744, 0.6001, 0.7528], ["O", 0.8201, 0.5534, 0.7769], ["Ti", 0.6834, 0.4902, 0.7012], ["O", 0.7404, 0.2527, 0.8963], ["O", 0.0072, 0.028, 0.9604], ["O", 0.5001, 0.6749, 0.7096], ["O", 0.9383, 0.8505, 0.7193], ["O", 0.1615, 0.8647, 0.959], ["Zr", 0.7313, 0.5781, 0.8754], ["Zr", 0.342, 0.023, 0.8738], ["O", 0.5119, 0.0318, 0.669], ["O", 0.1018, 0.7749, 0.7188], ["Zr", 0.9917, 0.0088, 0.7515], ["Zr", 0.1405, 0.9603, 0.6913], ["O", 0.8086, 0.9848, 0.7223], ["Ti", 0.8345, 0.0842, 0.822], ["O", 0.4983, 0.4571, 0.9582], ["O", 0.4081, 0.3671, 0.8332], ["O", 0.8873, 0.2072, 0.6685], ["O", 0.3408, 0.6216, 0.8365], ["O", 0.3256, 0.1722, 0.9607], ["O", 0.0952, 0.7134, 0.7723], ["Ti", 0.7259, 0.8098, 0.7903], ["O", 0.7823, 0.7943, 0.884], ["Zr", 0.1739, 0.034, 0.9321], ["O", 0.0978, 0.5212, 0.7195], ["Zr", 0.9066, 0.2834, 0.8751], ["O", 0.4819, 0.4871, 0.6681], ["O", 0.2619, 0.8196, 0.8513], ["O", 0.2994, 0.4785, 0.8958], ["O", 0.8592, 0.6755, 0.9604], ["O", 0.7297, 0.4838, 0.8369], ["O", 0.5137, 0.3177, 0.7172], ["Ti", 0.3646, 0.5244, 0.6881], ["O", 0.7019, 0.872, 0.8277], ["O", 0.6717, 0.0665, 0.797], ["O", 0.2919, 0.5833, 0.7741], ["O", 0.3061, 0.4282, 0.7255], ["O", 0.8328, 0.1796, 0.9608], ["Zr", 0.6599, 0.1318, 0.9316], ["O", 0.8408, 0.5117, 0.7196], ["Zr", 0.272, 0.8815, 0.7494], ["Zr", 0.3224, 0.2268, 0.7444], ["O", 0.2984, 0.63, 0.6676], ["O", 0.2011, 0.0623, 0.8497], ["O", 0.3445, 0.1676, 0.906], ["O", 0.137, 0.8836, 0.8987], ["O", 0.3508, 0.8831, 0.7926], ["Zr", 0.5638, 0.4184, 0.8036], ["O", 0.0044, 0.5154, 0.6677], ["O", 0.1773, 0.3325, 0.6687], ["O", 0.0293, 0.0491, 0.9051], ["O", 0.4649, 0.006, 0.9072], ["O", 0.0456, 0.5817, 0.8277], ["Zr", 0.533, 0.147, 0.7031], ["O", 0.9537, 0.7596, 0.8525], ["O", 0.8556, 0.0725, 0.8625], ["O", 0.9965, 0.2636, 0.7209], ["O", 0.5158, 0.9603, 0.9603], ["O", 0.4875, 0.1078, 0.8432], ["Ti", 0.3363, 0.4756, 0.8564], ["Zr", 0.2427, 0.692, 0.8111], ["Zr", 0.8997, 0.3724, 0.6998], ["O", 0.559, 0.6042, 0.8606], ["Ti", 0.0298, 0.1841, 0.6871], ["O", 0.1587, 0.24, 0.7721], ["Zr", 0.865, 0.4365, 0.8047], ["Ti", 0.9379, 0.6882, 0.7519], ["O", 0.1637, 0.353, 0.9589], ["Zr", 0.4024, 0.8116, 0.9261], ["Ti", 0.1804, 0.6839, 0.6949]]}, "structure_after_r2scan": {"lattice_angstrom": [[9.567, 5.524, 0.0], [-9.567, 5.524, 0.0], [0.0, 0.0, 44.732]], "sites_fractional": [["Ga", 0.0019, 0.5043, 0.6268], ["Ga", 0.1697, 0.8333, 0.6251], ["Ga", 0.999, 0.0024, 0.6259], ["Ga", 0.1691, 0.3359, 0.626], ["Ga", 0.3313, 0.6664, 0.6262], ["Ga", 0.3299, 0.1623, 0.6274], ["Ga", 0.501, 0.4993, 0.6265], ["Ga", 0.6668, 0.8361, 0.6255], ["Ga", 0.501, 0.0032, 0.6288], ["Ga", 0.6704, 0.3336, 0.6305], ["Ga", 0.826, 0.6645, 0.6305], ["Ga", 0.8388, 0.1715, 0.6277], ["N", 0.1672, 0.6666, 0.6115], ["N", 0.3357, 0.9999, 0.6118], ["N", 0.1667, 0.1684, 0.6121], ["N", 0.3355, 0.5013, 0.6124], ["N", 0.4978, 0.8351, 0.6134], ["N", 0.5019, 0.3308, 0.6147], ["N", 0.6656, 0.6667, 0.6126], ["N", 0.8348, 0.0049, 0.6121], ["N", 0.6712, 0.17, 0.6142], ["N", 0.8315, 0.5021, 0.6144], ["N", 0.9961, 0.8311, 0.6145], ["N", 0.0036, 0.3383, 0.6125], ["Ga", 0.1666, 0.6663, 0.5686], ["Ga", 0.3343, 0.0002, 0.569], ["Ga", 0.167, 0.167, 0.569], ["Ga", 0.3336, 0.5001, 0.5689], ["Ga", 0.4993, 0.8341, 0.5696], ["Ga", 0.5007, 0.3325, 0.5702], ["Ga", 0.6671, 0.6665, 0.5693], ["Ga", 0.8338, 0.0014, 0.5689], ["Ga", 0.6673, 0.1675, 0.5701], ["Ga", 0.8323, 0.5003, 0.5703], ["Ga", 0.9984, 0.8322, 0.5699], ["Ga", 0.0004, 0.334, 0.5692], ["N", 0.0, 0.5, 0.5549], ["N", 0.1667, 0.8333, 0.5549], ["N", 0.0, 0.0, 0.5549], ["N", 0.1667, 0.3333, 0.5549], ["N", 0.3333, 0.6667, 0.5549], ["N", 0.3333, 0.1667, 0.5549], ["N", 0.5, 0.5, 0.5549], ["N", 0.6667, 0.8333, 0.5549], ["N", 0.5, 0.0, 0.5549], ["N", 0.6667, 0.3333, 0.5549], ["N", 0.8333, 0.6667, 0.5549], ["N", 0.8333, 0.1667, 0.5549], ["Ga", 0.0, 0.5, 0.5111], ["Ga", 0.1667, 0.8333, 0.5111], ["Ga", 0.0, 0.0, 0.5111], ["Ga", 0.1667, 0.3333, 0.5111], ["Ga", 0.3333, 0.6667, 0.5111], ["Ga", 0.3333, 0.1667, 0.5111], ["Ga", 0.5, 0.5, 0.5111], ["Ga", 0.6667, 0.8333, 0.5111], ["Ga", 0.5, 0.0, 0.5111], ["Ga", 0.6667, 0.3333, 0.5111], ["Ga", 0.8333, 0.6667, 0.5111], ["Ga", 0.8333, 0.1667, 0.5111], ["N", 0.1667, 0.6667, 0.4968], ["N", 0.3333, 1.0, 0.4968], ["N", 0.1667, 0.1667, 0.4968], ["N", 0.3333, 0.5, 0.4968], ["N", 0.5, 0.8333, 0.4968], ["N", 0.5, 0.3333, 0.4968], ["N", 0.6667, 0.6667, 0.4968], ["N", 0.8333, 1.0, 0.4968], ["N", 0.6667, 0.1667, 0.4968], ["N", 0.8333, 0.5, 0.4968], ["N", 0.0, 0.8333, 0.4968], ["N", 1.0, 0.3333, 0.4968], ["Ga", 0.1667, 0.6667, 0.4531], ["Ga", 0.3333, 1.0, 0.4531], ["Ga", 0.1667, 0.1667, 0.4531], ["Ga", 0.3333, 0.5, 0.4531], ["Ga", 0.5, 0.8333, 0.4531], ["Ga", 0.5, 0.3333, 0.4531], ["Ga", 0.6667, 0.6667, 0.4531], ["Ga", 0.8333, 1.0, 0.4531], ["Ga", 0.6667, 0.1667, 0.4531], ["Ga", 0.8333, 0.5, 0.4531], ["Ga", 0.0, 0.8333, 0.4531], ["Ga", 1.0, 0.3333, 0.4531], ["N", 0.0, 0.5, 0.4387], ["N", 0.1667, 0.8333, 0.4387], ["N", 0.0, 0.0, 0.4387], ["N", 0.1667, 0.3333, 0.4387], ["N", 0.3333, 0.6667, 0.4387], ["N", 0.3333, 0.1667, 0.4387], ["N", 0.5, 0.5, 0.4387], ["N", 0.6667, 0.8333, 0.4387], ["N", 0.5, 0.0, 0.4387], ["N", 0.6667, 0.3333, 0.4387], ["N", 0.8333, 0.6667, 0.4387], ["N", 0.8333, 0.1667, 0.4387], ["Ga", 0.0, 0.5, 0.395], ["Ga", 0.1667, 0.8333, 0.395], ["Ga", 0.0, 0.0, 0.395], ["Ga", 0.1667, 0.3333, 0.395], ["Ga", 0.3333, 0.6667, 0.395], ["Ga", 0.3333, 0.1667, 0.395], ["Ga", 0.5, 0.5, 0.395], ["Ga", 0.6667, 0.8333, 0.395], ["Ga", 0.5, 0.0, 0.395], ["Ga", 0.6667, 0.3333, 0.395], ["Ga", 0.8333, 0.6667, 0.395], ["Ga", 0.8333, 0.1667, 0.395], ["N", 0.1667, 0.6667, 0.3807], ["N", 0.3333, 1.0, 0.3807], ["N", 0.1667, 0.1667, 0.3807], ["N", 0.3333, 0.5, 0.3807], ["N", 0.5, 0.8333, 0.3807], ["N", 0.5, 0.3333, 0.3807], ["N", 0.6667, 0.6667, 0.3807], ["N", 0.8333, 1.0, 0.3807], ["N", 0.6667, 0.1667, 0.3807], ["N", 0.8333, 0.5, 0.3807], ["N", 0.0, 0.8333, 0.3807], ["N", 1.0, 0.3333, 0.3807], ["H", 0.3333, 1.0, 0.3579], ["H", 0.1667, 0.1667, 0.3579], ["H", 0.3333, 0.5, 0.3579], ["H", 0.5, 0.8333, 0.3579], ["H", 0.6667, 0.6667, 0.3579], ["H", 0.6667, 0.1667, 0.3579], ["H", 0.8333, 0.5, 0.3579], ["H", 0.0, 0.8333, 0.3579], ["H", 1.0, 0.3333, 0.3579], ["Ga", 0.0007, 0.4981, 0.9984], ["Ga", 0.1679, 0.8394, 0.0001], ["Ga", 0.0015, 0.0022, 0.0009], ["Ga", 0.1673, 0.3336, 0.9983], ["Ga", 0.3308, 0.6604, 0.998], ["Ga", 0.3334, 0.1684, 0.0012], ["Ga", 0.4962, 0.4931, 0.9982], ["Ga", 0.6647, 0.8316, 0.0071], ["Ga", 0.4999, 0.9947, 0.9999], ["Ga", 0.66, 0.3262, 0.9977], ["Ga", 0.8347, 0.666, 0.0001], ["Ga", 0.8343, 0.1708, 0.0011], ["N", 0.1672, 0.6689, 0.013], ["N", 0.3366, 0.0009, 0.0142], ["N", 0.1665, 0.1686, 0.015], ["N", 0.3348, 0.4988, 0.0138], ["N", 0.4956, 0.8267, 0.015], ["N", 0.5017, 0.3327, 0.0148], ["N", 0.6647, 0.6631, 0.0133], ["N", 0.8321, 0.0003, 0.0145], ["N", 0.6639, 0.1639, 0.0142], ["N", 0.8299, 0.4937, 0.0127], ["N", 0.9997, 0.8351, 0.015], ["N", 0.0019, 0.3354, 0.0145], ["Ga", 0.1667, 0.6668, 0.0571], ["Ga", 0.3337, 0.0002, 0.0578], ["Ga", 0.1672, 0.1681, 0.058], ["Ga", 0.3335, 0.4996, 0.0572], ["Ga", 0.4972, 0.8321, 0.0587], ["Ga", 0.5008, 0.3333, 0.0579], ["Ga", 0.666, 0.6638, 0.0582], ["Ga", 0.8349, 0.0017, 0.0588], ["Ga", 0.6659, 0.167, 0.0577], ["Ga", 0.8328, 0.4978, 0.0569], ["Ga", 0.0004, 0.8338, 0.0582], ["Ga", 0.0014, 0.3347, 0.0577], ["N", 0.0, 0.5, 0.0724], ["N", 0.1667, 0.8333, 0.0724], ["N", 0.0, 0.0, 0.0724], ["N", 0.1667, 0.3333, 0.0724], ["N", 0.3333, 0.6667, 0.0724], ["N", 0.3333, 0.1667, 0.0724], ["N", 0.5, 0.5, 0.0724], ["N", 0.6667, 0.8333, 0.0724], ["N", 0.5, 0.0, 0.0724], ["N", 0.6667, 0.3333, 0.0724], ["N", 0.8333, 0.6667, 0.0724], ["N", 0.8333, 0.1667, 0.0724], ["Ga", 0.0, 0.5, 0.1161], ["Ga", 0.1667, 0.8333, 0.1161], ["Ga", 0.0, 0.0, 0.1161], ["Ga", 0.1667, 0.3333, 0.1161], ["Ga", 0.3333, 0.6667, 0.1161], ["Ga", 0.3333, 0.1667, 0.1161], ["Ga", 0.5, 0.5, 0.1161], ["Ga", 0.6667, 0.8333, 0.1161], ["Ga", 0.5, 0.0, 0.1161], ["Ga", 0.6667, 0.3333, 0.1161], ["Ga", 0.8333, 0.6667, 0.1161], ["Ga", 0.8333, 0.1667, 0.1161], ["N", 0.1667, 0.6667, 0.1304], ["N", 0.3333, 1.0, 0.1304], ["N", 0.1667, 0.1667, 0.1304], ["N", 0.3333, 0.5, 0.1304], ["N", 0.5, 0.8333, 0.1304], ["N", 0.5, 0.3333, 0.1304], ["N", 0.6667, 0.6667, 0.1304], ["N", 0.8333, 1.0, 0.1304], ["N", 0.6667, 0.1667, 0.1304], ["N", 0.8333, 0.5, 0.1304], ["N", 0.0, 0.8333, 0.1304], ["N", 1.0, 0.3333, 0.1304], ["Ga", 0.1667, 0.6667, 0.1742], ["Ga", 0.3333, 1.0, 0.1742], ["Ga", 0.1667, 0.1667, 0.1742], ["Ga", 0.3333, 0.5, 0.1742], ["Ga", 0.5, 0.8333, 0.1742], ["Ga", 0.5, 0.3333, 0.1742], ["Ga", 0.6667, 0.6667, 0.1742], ["Ga", 0.8333, 1.0, 0.1742], ["Ga", 0.6667, 0.1667, 0.1742], ["Ga", 0.8333, 0.5, 0.1742], ["Ga", 0.0, 0.8333, 0.1742], ["Ga", 1.0, 0.3333, 0.1742], ["N", 0.0, 0.5, 0.1885], ["N", 0.1667, 0.8333, 0.1885], ["N", 0.0, 0.0, 0.1885], ["N", 0.1667, 0.3333, 0.1885], ["N", 0.3333, 0.6667, 0.1885], ["N", 0.3333, 0.1667, 0.1885], ["N", 0.5, 0.5, 0.1885], ["N", 0.6667, 0.8333, 0.1885], ["N", 0.5, 0.0, 0.1885], ["N", 0.6667, 0.3333, 0.1885], ["N", 0.8333, 0.6667, 0.1885], ["N", 0.8333, 0.1667, 0.1885], ["Ga", 0.0, 0.5, 0.2322], ["Ga", 0.1667, 0.8333, 0.2322], ["Ga", 0.0, 0.0, 0.2322], ["Ga", 0.1667, 0.3333, 0.2322], ["Ga", 0.3333, 0.6667, 0.2322], ["Ga", 0.3333, 0.1667, 0.2322], ["Ga", 0.5, 0.5, 0.2322], ["Ga", 0.6667, 0.8333, 0.2322], ["Ga", 0.5, 0.0, 0.2322], ["Ga", 0.6667, 0.3333, 0.2322], ["Ga", 0.8333, 0.6667, 0.2322], ["Ga", 0.8333, 0.1667, 0.2322], ["N", 0.1667, 0.6667, 0.2466], ["N", 0.3333, 1.0, 0.2466], ["N", 0.1667, 0.1667, 0.2466], ["N", 0.3333, 0.5, 0.2466], ["N", 0.5, 0.8333, 0.2466], ["N", 0.5, 0.3333, 0.2466], ["N", 0.6667, 0.6667, 0.2466], ["N", 0.8333, 1.0, 0.2466], ["N", 0.6667, 0.1667, 0.2466], ["N", 0.8333, 0.5, 0.2466], ["N", 0.0, 0.8333, 0.2466], ["N", 1.0, 0.3333, 0.2466], ["H", 0.3333, 1.0, 0.2694], ["H", 0.1667, 0.1667, 0.2694], ["H", 0.3333, 0.5, 0.2694], ["H", 0.5, 0.8333, 0.2694], ["H", 0.6667, 0.6667, 0.2694], ["H", 0.6667, 0.1667, 0.2694], ["H", 0.8333, 0.5, 0.2694], ["H", 0.0, 0.8333, 0.2694], ["H", 1.0, 0.3333, 0.2694], ["O", 0.1715, 0.8196, 0.666], ["Zr", 0.2182, 0.2069, 0.8171], ["O", 0.3276, 0.0553, 0.7194], ["O", 0.7303, 0.2045, 0.7209], ["O", 0.9712, 0.3911, 0.7753], ["O", 0.172, 0.0085, 0.7626], ["O", 0.3889, 0.1985, 0.7897], ["Zr", 0.1631, 0.475, 0.9256], ["O", 0.8578, 0.0373, 0.7786], ["Zr", 0.1332, 0.4119, 0.7534], ["O", 0.3312, 0.7832, 0.7188], ["O", 0.0073, 0.2743, 0.912], ["Zr", 0.9944, 0.9589, 0.8635], ["O", 0.0024, 0.015, 0.6679], ["O", 0.3366, 0.6558, 0.9568], ["O", 0.6111, 0.6314, 0.7939], ["O", 0.6014, 0.4351, 0.9034], ["Zr", 0.0112, 0.6807, 0.9378], ["O", 0.7771, 0.6465, 0.6721], ["Zr", 0.741, 0.7987, 0.7006], ["O", 0.2944, 0.1166, 0.6663], ["O", 0.4598, 0.4216, 0.7654], ["O", 0.8869, 0.8168, 0.7738], ["Ti", 0.4947, 0.329, 0.9342], ["O", 0.905, 0.615, 0.8998], ["Zr", 0.0809, 0.6892, 0.8698], ["O", 0.6601, 0.3059, 0.794], ["O", 0.0038, 0.06, 0.8221], ["O", 0.6872, 0.8513, 0.6651], ["O", 0.0223, 0.5214, 0.9568], ["O", 0.8692, 0.2729, 0.8295], ["Ti", 0.9275, 0.1065, 0.9326], ["O", 0.6134, 0.824, 0.7614], ["O", 0.672, 0.6138, 0.7274], ["O", 0.044, 0.4869, 0.8823], ["O", 0.1746, 0.3365, 0.8406], ["O", 0.1998, 0.6954, 0.9129], ["O", 0.5103, 0.0385, 0.7486], ["O", 0.1382, 0.1361, 0.7162], ["O", 0.7551, 0.0146, 0.9189], ["Zr", 0.5094, 0.0987, 0.7998], ["Zr", 0.7041, 0.0473, 0.7507], ["Ti", 0.6341, 0.793, 0.8675], ["O", 0.6196, 0.2796, 0.9559], ["O", 0.6902, 0.3408, 0.6734], ["O", 0.5135, 0.7883, 0.8949], ["Zr", 0.479, 0.606, 0.7527], ["O", 0.8241, 0.5584, 0.7766], ["Ti", 0.6866, 0.4945, 0.7011], ["O", 0.7397, 0.2551, 0.8962], ["O", 0.0091, 0.0295, 0.9602], ["O", 0.5054, 0.6808, 0.7095], ["O", 0.9438, 0.8551, 0.7192], ["O", 0.1636, 0.8666, 0.9587], ["Zr", 0.7338, 0.5841, 0.8752], ["Zr", 0.3473, 0.0285, 0.8731], ["O", 0.5139, 0.0327, 0.669], ["O", 0.1076, 0.7807, 0.7187], ["Zr", 0.9979, 0.0136, 0.7518], ["Zr", 0.1469, 0.9665, 0.6912], ["O", 0.8135, 0.9898, 0.7221], ["Ti", 0.8402, 0.0903, 0.8214], ["O", 0.5012, 0.461, 0.9582], ["O", 0.4132, 0.3749, 0.8325], ["O", 0.8899, 0.2094, 0.6684], ["O", 0.3466, 0.6301, 0.8363], ["O", 0.3284, 0.1749, 0.9607], ["O", 0.1005, 0.7197, 0.7722], ["Ti", 0.7302, 0.8142, 0.7901], ["O", 0.7859, 0.8006, 0.8837], ["Zr", 0.1782, 0.0389, 0.9317], ["O", 0.0999, 0.5263, 0.7199], ["Zr", 0.9068, 0.2875, 0.875], ["O", 0.4843, 0.4904, 0.6681], ["O", 0.2659, 0.8265, 0.8509], ["O", 0.3005, 0.4824, 0.8952], ["O", 0.8606, 0.6763, 0.9603], ["O", 0.7335, 0.4911, 0.8369], ["O", 0.5173, 0.3217, 0.7168], ["Ti", 0.3692, 0.5301, 0.6882], ["O", 0.7084, 0.8782, 0.8276], ["O", 0.6768, 0.0723, 0.7968], ["O", 0.2971, 0.5887, 0.7738], ["O", 0.3109, 0.4354, 0.7254], ["O", 0.8337, 0.1808, 0.9605], ["Zr", 0.6613, 0.1332, 0.9313], ["O", 0.845, 0.5164, 0.7192], ["Zr", 0.2786, 0.8865, 0.749], ["Zr", 0.3271, 0.2317, 0.7443], ["O", 0.3021, 0.6337, 0.6676], ["O", 0.2077, 0.0717, 0.8497], ["O", 0.3496, 0.1725, 0.9059], ["O", 0.1422, 0.8918, 0.898], ["O", 0.3566, 0.8881, 0.7922], ["Zr", 0.5691, 0.4241, 0.803], ["O", 0.0083, 0.5184, 0.6676], ["O", 0.1791, 0.3344, 0.6685], ["O", 0.0345, 0.0561, 0.905], ["O", 0.4679, 0.0078, 0.9068], ["O", 0.0503, 0.5886, 0.8277], ["Zr", 0.537, 0.1515, 0.7025], ["O", 0.96, 0.769, 0.8518], ["O", 0.8625, 0.0796, 0.8621], ["O", 0.0007, 0.2695, 0.7207], ["O", 0.5169, 0.9622, 0.9601], ["O", 0.493, 0.1134, 0.8428], ["Ti", 0.3405, 0.4826, 0.8556], ["Zr", 0.246, 0.6975, 0.8105], ["Zr", 0.9031, 0.3765, 0.6998], ["O", 0.5624, 0.6098, 0.8606], ["Ti", 0.0323, 0.1874, 0.6871], ["O", 0.1634, 0.2446, 0.7717], ["Zr", 0.8703, 0.4431, 0.8047], ["Ti", 0.9427, 0.6932, 0.7516], ["O", 0.164, 0.3532, 0.9584], ["Zr", 0.4025, 0.8135, 0.9258], ["Ti", 0.1822, 0.6871, 0.695]]}, "definitions": "The barrier for holes is the channel's valence edge less the insulator's, and that for electrons is the insulator's conduction edge less the channel's. By our own rule, the glass's valence edge passes over one filled level for every 20 anions, which in oxides usually puts it 0.2 to 0.7 eV under the highest, and with nitrogen can put it further. Its conduction edge passes over up to as many empty levels that are spread over fewer than ten atoms.", "run_times": ["r²SCAN and HSE06 on the channel's crystal (4 atoms): 11 s on 16 vCPUs (Intel Xeon).", "melt, quench and vibrations of the glass with PET-MAD, 6 runs (99 atoms): 1,515 to 1,631 s each on 4 vCPUs (AMD EPYC).", "r²SCAN relaxation of the glass in the DFT code, 6 runs (99 atoms): 95 to 451 s each on 16 vCPUs (AMD EPYC, Intel Xeon).", "levels of the glass in the DFT code, once with HSE06 and twice with dielectric-dependent PBE0, 6 runs (99 atoms): 178 to 382 s each on 16 vCPUs (AMD EPYC, Intel Xeon).", "melt and quench of the insulator on the channel with PET-MAD, 10 runs (285 atoms): 731 to 1,541 s each on 16 vCPUs (AMD EPYC, Intel Xeon).", "r²SCAN relaxation of the stack in the DFT code, 10 runs (375 atoms): 369 to 845 s each on 16 vCPUs (AMD EPYC, Intel Xeon)."]}